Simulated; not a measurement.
{"formula": "Ge", "space_group": "Fd-3m", "property": "self-trapping of a carrier as a small polaron", "of": {"carrier": "hole"}, "method": {"name": "r²SCAN supercell at one k-point, searched from several distortions in PBEsol, with the carrier's self-interaction avoided by taking its energy from an orbital of the distorted, neutral cell and its forces from a run with a twentieth of it", "program": "VASP 6.6.1, with our DFT code for the permittivities", "known_error": "In 34 cases in oxides and halides, of which only three were free holes, it agreed with measurement on whether a carrier traps itself."}, "caution": "The crystal's structure or ground state is in some doubt; see the notes after the results.", "structure": {"origin_choice": 2, "cell": {"a": 5.673}, "sites": [["Ge", "8a", 0.125, 0.125, 0.125]], "relaxed_in": "r²SCAN", "starting_structure": "a measured one from the Crystallography Open Database"}, "values": {"trapping_energy_eV": 0.0}, "ground_state": {"method": "r²SCAN", "program": "our DFT code", "energy_above_hull_meV_per_atom": 0, "magnetic_order": "none"}, "notes_on_the_results": {"notes": ["The supercell has 54 atoms, and its images lie 12.0 Å apart. In that cell, at one mean-value k-point, away from Γ, VASP relaxed two starting distortions with PBEsol, in which none bound the hole, and then the likeliest of them with r²SCAN. In r²SCAN, at that k-point, the undistorted cell's highest filled orbital is 100% on Ge, counting only what lies within spheres about the atoms.", "No self-trapped hole was found. From the likeliest starting structure it spread too far to count as localised in both functionals, even when the forces that it exerts on the atoms were artificially increased. So the trapping energy is given as 0. A large polaron, wider than the cell, isn't ruled out.", "The remaining notes are on the crystal's structure and ground state.", "In r²SCAN, a gap as narrow as this crystal's is often half the real one, or less."]}, "run_times": {"this_property": ["Our DFT code, r²SCAN single point (2 atoms, 6×6×6 k-mesh): 4 s on 4 vCPUs (Intel Xeon).", "Our DFT code, r²SCAN DFPT Γ-point phonons, permittivity and Born charges with their ground state (2 atoms, 9×9×9 k-mesh, 9×9×9 k-mesh for the density and further k-points of its own for the field's response): 20 s on 4 vCPUs (Intel Xeon)."]}}